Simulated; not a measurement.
{"defect": "interstitial C", "place": "1.0 Å from the electrode's outer plane at interface 1", "stack": "amorphous SiO₂ between Ru(0001) electrodes with 1.1 more O per nm²", "series": ["Interstitial C, in a stack of amorphous SiO₂ between Ru(0001) electrodes with 1.1 more O per nm², by its depth", "Interstitials at interface 1, in a stack of amorphous SiO₂ between Ru(0001) electrodes with 1.1 more O per nm², by the element", "Interstitial C at the interface, for amorphous SiO₂ between electrodes, by the electrode"], "model": "The clean cell has 185 atoms and an area of 95 Å², with sides of 9.8 and 9.8 Å. It repeats the electrode and the oxide with no vacuum, so it's a shorted capacitor with two interfaces, whose outer planes of metal are 21.1 Å apart. The electrode is 5 atomic planes of hcp Ru(0001). It has r²SCAN's lattice. The oxide has 1 O atom beyond its formula for each interface. The learned potential PET-MAD melted the oxide and cooled it over 19 ps to its bulk's density, with springs that kept the electrode whole, the silica fully bonded and the layers from mixing. r²SCAN took the lowest of 2 such stacks, tried 14 local disturbances on it (none of the last round lowered it by over 0.06 eV), and relaxed its atoms and period. A later switch of two bonds lowered it by 0.7 eV, and is included. It is one model, and a real interface has many structures. A barrier comes from a straight line through the oxide's inner potentials, extended towards the metal, though in a glass they can bend. ", "method": "Plane-wave PAW DFT, with waves that fade out about a cutoff of 510 eV and end at 561, a shifted 2×2×1 k-mesh and 0.2 eV of Gaussian smearing, extrapolated to none. The meta-GGA r²SCAN relaxed all the atoms. The screened hybrid HSE06, the meta-GGA LAK and the GGA PBEsol are single points on its structures. Each functional's last run had a search for lower electronic states, and a free spin unless a note says otherwise. A hybrid gives the oxide the widest gap of these, and is the least suited to the metal. The learned potential PET-MAD tried it in 14 voids of this region, and relaxed 25 more starts around the best. r²SCAN relaxed 5 of the resulting forms. Before r²SCAN's lowest form was chosen, another learned potential relaxed 64 distortions of the best so far, and r²SCAN relaxed 3 of the new forms that it gave. The lattice is the clean stack's. Every formation energy includes r²SCAN's step to a 4×4×1 mesh, which is −0.05 eV. The oxide's band edges are its bulk's in the same functional, lined up by the potential at its inner atoms. A glass's lie in the tails of its bands. The cell is neutral, so any charge on the defect comes from the electrodes, whose Fermi level sets it. Every value is for this cell's 10.5 × 10¹³ defects per cm², with no correction to a lone defect. Inside the oxide that density favours smaller charges, lowers a positive defect's levels and raises a negative one's. No value has vibrations or temperature.", "known_errors": "Against 10 measured barriers for electrons, in stacks with stoichiometric interfaces, HSE06 was 1.34 eV off on average (42% of their size), mostly too low. That failed our check, as it did no better between like cases than predicting no change. Against 8 measured barriers for electrons, in stacks with oxidised interfaces, HSE06 was 0.80 eV off on average (25% of their size), mostly too low. That failed our check, as it did no better between like cases than predicting no change. A defect's shift of the barrier had the measured sign in 9 of 9 cases in HSE06, as a median over sites, though 7 of those medians were under 0.1 eV. No formation energy or size of a shift was checked. Where this model's barriers differ from a real gate's, a defect inside the oxide can take another charge there, and its energy differs by about its charge times that. In r²SCAN, doubling the cell's area (at one k-point) lowered the formation energies of charged defects inside the oxide by 0.07 to 0.21 eV in HfO₂ (four cases, averaging 3.5% of their mean size) and by 0.4 to 0.5 eV in SiO₂ (three, 23%). It moved two in amorphous Al₂O₃ by −0.1 and +0.7 eV, the second of which had rebuilt the small cell's glass, and two at an interface by up to 0.06 eV. A harder search, from other random starts, agreed within 0.02 eV in 22 of 23 sampled cases, and lowered one O vacancy in a glass by 1.4 eV (23%). Both used only PET-MAD. Further starts from another learned potential lowered 5 of 50 cases by over 0.1 eV, by a median of 0.4 eV (19%) and up to 4.8, and the method says whether this case had those. No search annealed, so a lower form can still be missed, above all in a glass.", "notes": ["With a free spin HSE06 makes a false magnet of this electrode (0.32 μB on its average atom), so its values here have no spin."], "conventions": "A formation energy exchanges atoms with graphite. A solid element has its r²SCAN structure and no spin. Edges and peaks count from the Fermi level, and the near atoms' places from the defect, with z rising through the oxide from interface 1 to 2. The barrier runs from the Fermi level to the oxide's conduction edge. The bands' shift fades towards a far electrode because the two are shorted. The barrier's shift follows that of the bands back to the nearer interface, and a positive one raises the electrode's effective work function. A peak is one in the density of Kohn–Sham states on the oxide's atoms near the defect, between −5 and +2.8 eV, and isn't a charge transition level. An orbital of both spins that lay wholly on those atoms would count as two states.", "formation_energy_eV": {"HSE06": -0.19, "LAK": 0.19, "r²SCAN": -0.06, "PBEsol": -0.09}, "electron_barrier_of_the_clean_interface_eV": {"HSE06": 3.34, "LAK": 2.76, "r²SCAN": 3.07, "PBEsol": 2.79}, "shift_of_that_barrier_eV": {"HSE06": 0.13, "LAK": 0.1, "r²SCAN": 0.09, "PBEsol": 0.07}, "agreement_of_the_functionals": {"formation_energy": "opposite signs, with a spread of 0.38 eV", "shift_of_the_barrier": "the same sign in all, with a spread of 0.06 eV, or 62% of its mean size"}, "relaxed_structure": {"r²SCAN": {"bonds_angstrom": {"C186": {"Ru62": 1.91, "Ru65": 1.92, "Ru61": 1.93}}, "largest_move_of_a_host_atom_angstrom": {"within 5 Å": 0.14, "beyond": 0.04}, "near_atoms_angstrom": {"C186": [0.0, 0.0, 0.0], "Ru62": [0.38, -1.59, -0.98], "Ru65": [-1.59, 0.47, -0.98], "Ru61": [1.2, 1.16, -0.98], "Ru48": [0.0, 0.01, -3.15], "Ru66": [-2.3, -2.2, -1.05], "Ru73": [3.06, -0.86, -1.05], "Ru64": [-0.78, 3.1, -1.04], "O76": [-1.17, -0.22, 3.43], "O113": [1.29, -1.6, 3.18], "Si85": [0.35, -0.57, 4.0], "Ru59": [2.62, 0.66, -3.05], "Ru60": [1.86, -1.94, -3.09], "Ru47": [0.75, 2.61, -3.07], "Ru51": [-1.87, 1.95, -3.08], "Ru49": [-0.76, -2.58, -3.1], "Ru52": [-2.62, -0.65, -3.09]}}}, "other_minima_without_the_electronic_search": {"r²SCAN": [{"eV_higher": 0.07, "bonded_to": "three Ru"}, {"eV_higher": 0.16, "bonded_to": "three Ru"}, {"eV_higher": 0.8, "bonded_to": "three Ru"}]}, "electrons": {"HSE06": {"oxide_edges_nearest_the_defect_in_the_clean_stack_eV": {"valence": -4.13, "conduction": 3.34}, "those_edges_as_the_layer_of_defects_shifts_them_eV": {"valence": -4.03, "conduction": 3.44}, "peaks_that_it_adds_in_that_gap": "none found", "bader_electrons_gained_by_the_electrode": -0.62, "bader_charges": {"C186": -0.65, "Ru62": 0.16, "Ru65": 0.16, "Ru61": 0.15}, "their_changes_from_the_clean_stack": {"Ru62": 0.21, "Ru65": 0.21, "Ru61": 0.21}, "shift_of_the_oxide's_bands_eV_by_distance_from_that_interface": {"5 Å": 0.1, "8 Å": 0.08, "11 Å": 0.07, "14 Å": 0.04, "17 Å": 0.02}}, "LAK": {"oxide_edges_nearest_the_defect_in_the_clean_stack_eV": {"valence": -3.46, "conduction": 2.76}, "those_edges_as_the_layer_of_defects_shifts_them_eV": {"valence": -3.38, "conduction": 2.84}, "peaks_that_it_adds_in_that_gap": "none found", "bader_electrons_gained_by_the_electrode": -0.72, "bader_charges": {"C186": -0.74, "Ru62": 0.19, "Ru65": 0.19, "Ru61": 0.18}, "their_changes_from_the_clean_stack": {"Ru62": 0.25, "Ru65": 0.24, "Ru61": 0.25}, "spin_on_the_near_atoms_muB": 0.0, "shift_of_the_oxide's_bands_eV_by_distance_from_that_interface": {"5 Å": 0.07, "8 Å": 0.06, "11 Å": 0.05, "14 Å": 0.03, "17 Å": 0.02}}, "r²SCAN": {"oxide_edges_nearest_the_defect_in_the_clean_stack_eV": {"valence": -3.29, "conduction": 3.07}, "those_edges_as_the_layer_of_defects_shifts_them_eV": {"valence": -3.23, "conduction": 3.14}, "peaks_that_it_adds_in_that_gap": "none found", "bader_electrons_gained_by_the_electrode": -0.65, "bader_charges": {"C186": -0.68, "Ru62": 0.17, "Ru65": 0.17, "Ru61": 0.17}, "their_changes_from_the_clean_stack": {"Ru62": 0.22, "Ru65": 0.22, "Ru61": 0.22}, "spin_on_the_near_atoms_muB": 0.0, "shift_of_the_oxide's_bands_eV_by_distance_from_that_interface": {"5 Å": 0.07, "8 Å": 0.06, "11 Å": 0.05, "14 Å": 0.03, "17 Å": 0.02}}, "PBEsol": {"oxide_edges_nearest_the_defect_in_the_clean_stack_eV": {"valence": -2.84, "conduction": 2.79}, "those_edges_as_the_layer_of_defects_shifts_them_eV": {"valence": -2.79, "conduction": 2.84}, "peaks_that_it_adds_in_that_gap": "none found", "bader_electrons_gained_by_the_electrode": -0.6, "bader_charges": {"C186": -0.62, "Ru62": 0.16, "Ru65": 0.16, "Ru61": 0.15}, "their_changes_from_the_clean_stack": {"Ru62": 0.2, "Ru65": 0.2, "Ru61": 0.2}, "spin_on_the_near_atoms_muB": 0.0, "shift_of_the_oxide's_bands_eV_by_distance_from_that_interface": {"5 Å": 0.05, "8 Å": 0.05, "11 Å": 0.03, "14 Å": 0.02, "17 Å": 0.01}}}, "run_times": ["survey of an interstitial's places with the learned potential PET-MAD (186 atoms): 59 s on 16 vCPUs (Intel Xeon).", "search of the defect's forms with the learned potential PET-MAD (186 atoms): 212 s on 16 vCPUs (Intel Xeon).", "relaxation with r²SCAN, 9 runs (185 to 186 atoms): 149 to 666 s each on 16 vCPUs (AMD EPYC, AMD EPYC 9755, Intel Xeon, Intel Xeon 6975P-C).", "single point with r²SCAN, 4 runs (185 to 186 atoms): 195 to 839 s each on 16 vCPUs (AMD EPYC, AMD EPYC 9R45).", "relaxations with a learned potential, and not DFT (186 atoms): 6 s on one shared H100.", "single point with HSE06 (185 atoms): 1,002 s on one H200.", "single point with HSE06, 2 runs (185 to 186 atoms): 46 to 47 s each on one H100.", "single point with LAK, 2 runs (185 to 186 atoms): 747 to 2,467 s each on 16 vCPUs (AMD EPYC, Intel Xeon).", "single point with PBEsol, 2 runs (185 to 186 atoms): 274 to 680 s each on 16 vCPUs (AMD EPYC, Intel Xeon 6975P-C)."]}